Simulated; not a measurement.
{"formula": "CsPt(HF2)F4", "space_group": "C2", "property": "spin–orbit splittings at the band edges", "method": {"name": "r²SCAN with spin–orbit coupling", "program": "dft", "known_error": "In our tests on 11 semiconductors with no atom heavier than tellurium, r²SCAN's split-off energies were typically 5% under the measured ones (in Carrier and Wei, arXiv:cond-mat/0403409), while its gaps are usually too narrow, and its spin splittings have had only one test against measurement (Sakano et al., arXiv:1205.3005)."}, "notes": ["The bands, and so the gap, were made self-consistent with spin–orbit coupling, with no atom moved.", "Coordinates of k are in the reciprocal axes of the conventional cell.", "The remaining notes are on the crystal's structure and ground state.", "In our tests on compounds of Rh, Ir, Pd, Pt or Au with oxygen or a halogen, the gap in r²SCAN was typically 30 to 50% narrower than HSE06's, which may itself be too wide.", "With spin–orbit coupling a gap in r²SCAN is usually too narrow, so it needn't be nearer the real one than the gap without."], "caution": "Some of these results are doubtful; see the notes after them.", "values": {"r²SCAN_gap_without_the_coupling_eV": 2.8, "r²SCAN_gap_with_the_coupling_eV": 2.63, "valence_top_at": "near k = (0.33, 1, −0.33)", "conduction_bottom_at": "zone-boundary point k = (0, 0, 0.5)", "valence_spin_splitting_meV": 40, "conduction_spin_splitting_meV": 0, "conduction_spin_splitting_coefficient_α_eV_Å": "under 0.05"}, "structure": {"cell": {"a": 8.023, "b": 8.537, "c": 4.82, "beta": 115.46}, "sites": [["Cs", "2a", 0, 0, 0], ["Pt", "2a", 0, 0.4846, 0], ["H", "2b", 0, 0.6408, 0.5], ["F", "4c", 0.0725, 0.6479, 0.7633], ["F", "4c", 0.0776, 0.3288, 0.802], ["F", "4c", 0.2472, 0.4866, 0.3309]], "relaxed_in": "r²SCAN", "starting_structure": "a calculated one from the Alexandria database"}, "ground_state": {"method": "r²SCAN", "program": "dft", "energy_above_hull_meV_per_atom": 32, "magnetic_order": "none"}, "notes_on_the_results": {"notes": ["Without the coupling, the valence edge at the zone-boundary point k = (0, 1, 0) has three levels within 516 meV. With it, the second pair of levels there lies 573 meV lower than the first, and the third 909 meV lower. The closest fit to one threefold level has a split-off energy of 651 meV, with the reverse of the coupling's sign in p orbitals. That doesn't count as a value, since levels so far apart may be unrelated, and fit by chance.", "Without the coupling, the conduction edge isn't a threefold level that lies clear of the other bands, so it gets no split-off energy.", "Spins at the valence edge: the band's two branches lie 40 meV apart, with their spins roughly along [1 0 1]. The edge is a valley away from the k-points at which time reversal makes them meet, so it has no linear coefficient. Of such points the band comes nearest to the edge at the zone-boundary point k = (0.5, 0.5, −0.5), 13 meV lower, near which its branches part by 2αk, with α of 0.11 eV Å roughly along [0 0 1] and next to nothing across it.", "Spins at the conduction edge: the band's two branches lie within 1 meV of each other. Near the zone-boundary point k = (0, 0, 0.5) they have no splitting that is linear in k, or one with a coefficient under 0.05 eV Å. The fit gives about 0.010, which is too small to be resolved here.", "The remaining notes are on the crystal's structure and ground state.", "The crystal's relaxation began in space group P1 with 9 atoms in the primitive cell, and ended within 0.03 Å of the higher symmetry of space group C2."]}, "run_times": {"this_property": ["r²SCAN+SOC single point with band energies (9 atoms, 75 k-points, with a search for the band edges over many further k-points): 43 s on 16 vCPUs (Intel Xeon)."]}}